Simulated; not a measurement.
{"formula": "Sr3Al2TiO9", "space_group": "P-3m1", "property": "orbital make-up of the electronic states", "method": {"name": "r²SCAN, with Löwdin's projections of the states", "program": "our DFT code", "known_error": "In our tests on 61 crystals, our DFT code and VASP agreed within 0.05 eV on a centre and 1 point on a share nine times in ten, but another choice of orbitals often changes a share by 10 to 60% of itself, and typically moves a centre by 0.1 eV, or by 0.3 for an early metal's d and 0.7 for a metal's p."}, "notes": ["Our DFT code projects the states on free atoms' orbitals, made orthogonal by Löwdin's method, and our own script averages over energy, so counts and shares are approximate.", "A shell's centre is the mean energy of the middle 80% of its filled states, over all its element's atoms, and its marks are the means around their 10% and 90% points. Its count includes its share of the bonds, so a formally empty shell has one too.", "What a shell has below the lowest energy that is counted, as in the 2s bands of N, O and F, is left out, so its count can be short.", "Energies are from the Fermi level, and states are counted down to −12 eV. A shell may have gaps between its marks, so its centre is a mean and needn't be a level. Weight in a distant band can pull a mark far out, and the centre too.", "Densities of states are of both spins, and are converged to about 5%, except beside narrow peaks and in dips. Those at the Fermi level are averaged over about 0.1 eV, so beside a steep edge they take in its tail.", "The rest of the states lies in shells that aren't named, such as most elements' outer s, or in no orbital, as between the atoms. Most metals' empty p shells aren't projected on, so their neighbours' counts and shares take in part of that weight.", "The empty d shell of Sr is projected on for the shares, and not for the counts.", "The d shell of Sr is wide enough to take in part of the neighbours' states, so its weight at the Fermi level can be too high.", "The remaining notes are on the crystal's structure and ground state.", "r²SCAN can give a metal moments that are too large, or that the real one lacks, and can choose the wrong order."], "caution": "The crystal's structure or ground state is in some doubt; see the notes after the results.", "values": {"filled_shells": {"Al 3p": {"electrons_per_atom": 0.6, "centre_eV": -3.69, "lower_mark_eV": -4.7, "upper_mark_eV": -1.9}, "Ti 3d": {"electrons_per_atom": 2.0, "centre_eV": -3.1, "lower_mark_eV": -4.5, "upper_mark_eV": -1.5}, "O 2p": {"electrons_per_atom": 5.1, "centre_eV": -2.09, "lower_mark_eV": -4.3, "upper_mark_eV": -0.4}}, "states_at_the_fermi_level_per_eV_per_atom": 0.38, "mean_states_per_eV_per_atom_in_ranges_from_the_fermi_level": {"−1.5 to 0 eV": 0.8, "−0.3 to 0 eV": 0.7, "0 to 0.3 eV": 0.23, "0 to 1.5 eV": 0.089}, "shares_at_the_fermi_level_percent": {"O 2p": 96, "Sr 4d": 2, "the rest": 2}, "states_at_the_fermi_level_per_eV_per_atom_of_its_element": {"Sr 4d": 0.036, "Al 3p": 0.008, "Ti 3d": 0.026, "O 2p": 0.6}}, "structure": {"cell": {"a": 5.424, "c": 6.646}, "sites": [["Sr", "1a", 0, 0, 0], ["Sr", "2d", "1/3", "2/3", 0.3325], ["Al", "2d", "1/3", "2/3", 0.8362], ["Ti", "1b", 0, 0, 0.5], ["O", "3e", 0.5, 0, 0], ["O", "6i", 0.1691, 0.8309, 0.6701]], "relaxed_in": "r²SCAN", "starting_structure": "a calculated one from the Alexandria database"}, "ground_state": {"method": "r²SCAN", "program": "our DFT code", "energy_above_hull_meV_per_atom": 59, "magnetic_order": "ferromagnetic", "kind_of_order_is_decided_in_this_method": false}, "notes_on_the_results": {"notes": ["Within 1.5 eV of the Fermi level the density of states, per eV and atom and averaged over about 0.1 eV, is highest (1.05) at −0.60 eV. Within 1.5 eV of the Fermi level it is lowest (0.000) at the upper end of that range.", "The remaining notes are on the crystal's structure and ground state.", "The magnetic order is undecided, since the lowest states are too close to rank with confidence.", "The ground state's Fermi level lies about 0.7 eV below a gap of about 3.1 eV, with 2 holes between them for every 15 atoms. The crystal's carriers and moments are those of holes in its anions' p bands. A functional without exact exchange spreads such holes too far, and so can a hybrid on the same symmetric structure. A real crystal would probably trap them, on single anions or in bonds between two, and not be a magnetic metal."]}, "run_times": {"this_property": ["Our DFT code, r²SCAN single point with density of states, 2 runs (15 atoms, 384 k-points, 1,960-point k-mesh for the density of states, spin-polarised): 35 to 38 s each on 16 vCPUs (AMD EPYC).", "Of these, the runs added for the analysis of the shells (methods run: r²SCAN) used 10 vCPU-minutes.", "Of these, the runs added for the analysis of the Fermi level (methods run: r²SCAN) used 9.3 vCPU-minutes.", "A calculation may also rest on runs that weren't added for it."]}}